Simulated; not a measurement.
{"material": "amorphous SiO₂/largely crystalline HfO₂ with an oxide layer of 50% Lu and 50% Y", "family": "dipole layers between amorphous silica and largely crystalline hafnia", "design": {"dopant": "Lu", "codopant": "Y", "share": 50}, "added_cations_1e14_per_cm2": {"Lu": 3.63, "Y": 3.63}, "method": "Learned potentials made this structure. NEP89 quenched the two films, and PET-MAD relaxed them, and then, with every mass set to 25 u, melted the middle of the stack at 5000 K, held it at 3200 K for 4.5 ps, cooled it to 1400 K in 9 ps and then to 100 K, and relaxed it. r²SCAN at 500 eV (PAW, Γ point, dipole correction) then relaxed it for up to 12 steps, towards 0.12 eV/Å. Atoms tagged 0 stayed where the potentials put them, and those tagged 2 moved as one body. The undoped stacks' and crystalline oxides' values were calculated beforehand in the DFT code, with the same PAW files. A threshold shift is the vacuum step of a blank, which is the same stack with a layer of HfO₂, less this stack's.", "check_against_measurements": "This method missed its check: for six elements, differences between mean shifts were 0.32 V off, where 0.25 was allowed and predicting no change gives 0.44. That supports a large change's direction, and not its size. The other quantities are unchecked. No measured shift was compared for Lu. Measured with Y alone, in other stacks: −0.14 V for 0.1 nm of its oxide, and −0.22 V for 0.7 nm (Zheng et al., IEEE Transactions on Electron Devices, 2022).", "limits": "There is no silicon channel, gate metal or fixed charge, and the layer was put at the interface by hand. The potentials have no explicit long-range electrostatics. PET-MAD's energies favour large dipoles more than r²SCAN's do, so it probably exaggerates differences between layers. The slab's free faces can set its gap. The melt's height is fixed by an assumed volume for each oxide, which the added thickness mostly repeats.", "note": "This is one small glass. Its step scatters from glass to glass by 0.6 to 1.2 V, depending on the layer, so only the mean of many is a prediction. A state's shares are as the DFT code divides it among the atoms, and another division would give other shares.", "zero_of_the_shifts": "The blank only adds HfO₂ to HfO₂, which should shift nothing, yet its vacuum step lies 0.26 ± 0.05 V from that of the stack with no layer, for an unknown cause. So the zero of these shifts is unsure by about that much, and those from the blank were mostly more negative than the measured ones.", "threshold_shift_of_all_cells_V": {"mean": -0.373, "standard_error": 0.077, "cells": 128, "mean_from_the_stack_with_no_layer": -0.108}, "r2SCAN": {"vacuum_step_hafnia_less_silica_eV": -2.78, "slab_gap_eV": 3.459, "highest_filled_state_shares": {"O": 0.84, "Si": 0.01, "Hf": 0.01, "Y": 0.01, "Lu": 0.13}, "lowest_empty_state_shares": {"O": 0.4, "Si": 0.0, "Hf": 0.6, "Y": 0.0, "Lu": 0.0}, "threshold_shift_V": 1.55, "largest_force_left_eV_per_angstrom": 0.074, "dopants": {"Lu": {"effective_coordination_number": 5.43, "oxygen_bond_angstrom": 2.204, "share_of_its_oxygens_on_Si": 0.37, "share_of_its_oxygens_on_Hf": 0.63}, "Y": {"effective_coordination_number": 5.15, "oxygen_bond_angstrom": 2.263, "share_of_its_oxygens_on_Si": 0.25, "share_of_its_oxygens_on_Hf": 0.75}}, "Si_O_Si_bridges": 43, "oxygens_on_one_Si": 10, "O_O_bonds": 0}, "structure_from_the_learned_potentials": {"cell_angstrom": [10.5, 10.5, 29.0], "elements": "O Si O O Si Si O O O O O Si O Si O Si O O Si O O O O Si Si O Si O Si O Si O O O Si Si O O Si O O O Si O Si O Si Si Si O O O Si Si O O O Si O O O O O O O Si O O O O O O O O O Hf Hf O O O O O O O O Hf O O O O O O O Hf O O O O O O Hf Hf O O O O Hf O Hf Hf O O O Hf Hf O O O O Hf O O O Hf O Hf O O O Hf Hf Hf O Hf O Hf O Hf Hf Hf Hf O O Hf O O O O O Y Lu O Y Lu Y O O Lu O Lu Y O O O", "tags": "10000011001001100010110110111100101010111001000100110000111000100000101021221112222212211222121221111221111112211112122111212222222222111122111111111111111111111111", "positions_angstrom": [[8.384, 9.47, 9.499], [5.124, 1.172, 6.096], [5.323, 3.706, 8.434], [8.865, 1.651, 5.799], [7.66, 2.62, 6.318], [10.136, 1.412, 6.769], [5.187, 0.966, 12.686], [3.97, 0.351, 10.326], [8.237, 4.099, 6.065], [4.528, 6.225, 8.44], [10.345, 8.182, 12.341], [8.641, 9.618, 7.926], [7.549, 8.554, 5.074], [9.027, 1.752, 16.796], [3.46, 3.407, 12.011], [0.167, 6.698, 8.46], [8.772, 8.165, 7.224], [3.753, 8.69, 8.901], [2.939, 10.025, 9.326], [9.89, 0.076, 7.647], [10.195, 3.158, 12.55], [9.34, 3.096, 17.767], [0.75, 8.021, 7.664], [9.518, 7.214, 11.43], [9.898, 10.464, 14.61], [2.434, 0.303, 7.96], [7.238, 8.742, 10.396], [7.979, 7.707, 11.364], [2.483, 3.77, 10.807], [3.373, 4.665, 9.857], [5.025, 7.752, 8.484], [9.002, 6.321, 5.255], [6.1, 1.782, 10.172], [10.246, 2.674, 7.797], [0.108, 1.633, 12.132], [6.013, 2.256, 8.631], [9.803, 0.572, 13.068], [3.163, 4.462, 7.036], [0.067, 2.667, 9.444], [1.413, 4.828, 11.548], [6.376, 9.845, 11.172], [3.552, 1.296, 5.716], [1.809, 5.321, 6.734], [0.782, 9.591, 14.752], [9.44, 5.14, 6.284], [1.423, 5.681, 8.287], [2.34, 0.419, 6.35], [10.298, 4.455, 11.58], [8.935, 7.883, 5.615], [7.305, 10.165, 7.201], [1.68, 9.605, 10.184], [1.672, 2.782, 9.801], [4.047, 4.688, 8.428], [1.264, 8.144, 6.114], [5.156, 1.198, 7.734], [0.493, 4.634, 6.014], [6.241, 7.859, 9.507], [5.373, 0.632, 11.116], [9.884, 4.014, 10.063], [9.471, 5.82, 7.761], [0.996, 1.225, 5.944], [10.416, 8.448, 5.211], [9.458, 5.705, 12.073], [2.024, 6.709, 5.868], [6.22, 2.295, 5.606], [6.49, 9.203, 6.153], [7.465, 2.416, 7.922], [5.609, 8.139, 7.008], [10.212, 7.057, 9.947], [2.268, 9.375, 5.827], [10.15, 1.485, 10.531], [5.518, 10.246, 5.418], [4.359, 5.04, 23.876], [2.616, 3.83, 14.558], [6.843, 10.289, 22.108], [8.318, 3.29, 23.495], [3.834, 6.453, 19.447], [4.941, 8.457, 15.488], [2.781, 8.012, 13.01], [1.594, 3.286, 22.11], [4.361, 8.538, 23.873], [6.84, 3.29, 22.113], [9.566, 3.298, 21.908], [4.362, 1.539, 23.873], [5.481, 1.365, 20.352], [5.728, 5.04, 22.403], [4.319, 10.291, 21.916], [2.57, 8.853, 16.868], [3.016, 1.855, 20.125], [1.594, 6.786, 22.112], [1.919, 1.534, 23.923], [9.613, 1.541, 23.862], [7.73, 2.124, 15.908], [0.48, 5.037, 22.395], [9.499, 7.065, 17.989], [7.173, 8.54, 23.924], [1.918, 5.034, 23.925], [8.697, 0.571, 17.852], [10.498, 8.547, 20.255], [3.642, 0.332, 18.044], [9.042, 3.343, 19.889], [0.483, 8.535, 22.392], [4.315, 6.792, 21.917], [5.494, 5.069, 20.279], [3.002, 8.398, 19.696], [6.013, 2.624, 18.25], [8.99, 5.275, 17.235], [3.226, 0.18, 14.936], [4.606, 9.088, 17.474], [0.484, 1.536, 22.392], [7.174, 1.538, 23.923], [5.191, 5.601, 14.016], [3.175, 4.412, 19.581], [6.779, 0.428, 18.944], [4.788, 3.239, 19.792], [1.919, 8.537, 23.923], [0.295, 4.508, 20.114], [6.842, 6.789, 22.113], [1.596, 10.287, 22.106], [6.071, 3.37, 16.404], [5.358, 9.464, 19.474], [8.244, 5.046, 19.258], [9.612, 5.042, 23.869], [5.128, 6.299, 15.782], [9.614, 8.538, 23.864], [8.319, 6.788, 23.496], [4.314, 3.295, 21.918], [9.566, 6.79, 21.907], [7.172, 5.039, 23.926], [3.064, 3.285, 23.502], [8.32, 10.288, 23.493], [5.731, 1.539, 22.401], [9.569, 10.29, 21.907], [3.066, 10.285, 23.499], [8.153, 1.556, 20.065], [2.896, 8.668, 14.858], [0.235, 1.746, 20.231], [1.64, 3.112, 19.441], [3.066, 6.785, 23.502], [5.732, 8.54, 22.401], [3.589, 10.398, 19.972], [7.153, 5.202, 16.29], [5.014, 7.127, 17.974], [9.722, 10.461, 19.656], [7.974, 9.341, 19.597], [1.642, 1.219, 12.455], [8.405, 9.998, 14.911], [0.113, 5.134, 16.265], [3.08, 6.538, 15.348], [8.582, 7.249, 19.906], [1.414, 9.435, 12.175], [0.734, 10.245, 18.342], [1.094, 8.008, 18.313], [2.185, 4.705, 16.437], [3.177, 5.488, 13.298], [5.202, 2.2, 15.125], [6.145, 10.341, 17.065], [1.892, 0.616, 16.735], [2.329, 6.242, 18.209], [3.473, 2.021, 13.664], [6.383, 0.318, 14.887], [10.243, 1.215, 15.79], [1.832, 2.74, 17.527], [4.512, 4.618, 16.754]]}, "structure_after_r2SCAN": {"cell_angstrom": [10.5, 10.5, 29.0], "elements": "O Si O O Si Si O O O O O Si O Si O Si O O Si O O O O Si Si O Si O Si O Si O O O Si Si O O Si O O O Si O Si O Si Si Si O O O Si Si O O O Si O O O O O O O Si O O O O O O O O O Hf Hf O O O O O O O O Hf O O O O O O O Hf O O O O O O Hf Hf O O O O Hf O Hf Hf O O O Hf Hf O O O O Hf O O O Hf O Hf O O O Hf Hf Hf O Hf O Hf O Hf Hf Hf Hf O O Hf O O O O O Y Lu O Y Lu Y O O Lu O Lu Y O O O", "tags": "10000011001001100010110110111100101010111001000100110000111000100000101021221112222212211222121221111221111112211112122111212222222222111122111111111111111111111111", "positions_angstrom": [[8.356, 9.487, 9.503], [5.124, 1.172, 6.096], [5.323, 3.706, 8.434], [8.865, 1.651, 5.799], [7.66, 2.62, 6.318], [10.136, 1.412, 6.769], [5.001, 0.938, 12.672], [3.869, 0.342, 10.341], [8.237, 4.099, 6.065], [4.528, 6.225, 8.44], [10.25, 8.28, 12.286], [8.641, 9.618, 7.926], [7.549, 8.554, 5.074], [8.526, 1.73, 16.671], [3.319, 3.322, 11.955], [0.167, 6.698, 8.46], [8.772, 8.165, 7.224], [3.753, 8.69, 8.901], [2.904, 10.0, 9.294], [9.89, 0.076, 7.647], [9.98, 3.177, 12.507], [8.84, 3.061, 17.65], [0.75, 8.021, 7.664], [9.458, 7.248, 11.407], [9.455, 10.448, 14.518], [2.434, 0.303, 7.96], [7.199, 8.776, 10.397], [7.915, 7.724, 11.367], [2.382, 3.723, 10.737], [3.311, 4.614, 9.826], [5.025, 7.752, 8.484], [9.002, 6.321, 5.255], [6.028, 1.779, 10.178], [10.246, 2.674, 7.797], [-0.203, 1.63, 12.094], [6.013, 2.256, 8.631], [9.421, 0.629, 13.018], [3.163, 4.462, 7.036], [-0.052, 2.666, 9.432], [1.303, 4.778, 11.479], [6.307, 9.866, 11.168], [3.552, 1.296, 5.716], [1.809, 5.321, 6.734], [0.318, 9.596, 14.812], [9.44, 5.14, 6.284], [1.423, 5.681, 8.287], [2.34, 0.419, 6.35], [10.175, 4.462, 11.539], [8.935, 7.883, 5.615], [7.305, 10.165, 7.201], [1.602, 9.556, 10.078], [1.55, 2.72, 9.789], [4.047, 4.688, 8.428], [1.264, 8.144, 6.114], [5.156, 1.198, 7.734], [0.493, 4.634, 6.014], [6.225, 7.872, 9.513], [5.282, 0.634, 11.105], [9.777, 4.031, 10.022], [9.471, 5.82, 7.761], [0.996, 1.225, 5.944], [10.416, 8.448, 5.211], [9.423, 5.751, 12.078], [2.024, 6.709, 5.868], [6.22, 2.295, 5.606], [6.49, 9.203, 6.153], [7.465, 2.416, 7.922], [5.609, 8.139, 7.008], [10.174, 7.059, 9.941], [2.268, 9.375, 5.827], [9.932, 1.496, 10.48], [5.518, 10.246, 5.418], [3.713, 4.988, 23.694], [2.218, 3.748, 14.417], [6.197, 10.236, 21.926], [7.672, 3.237, 23.313], [3.223, 6.377, 19.309], [4.49, 8.316, 15.432], [2.54, 7.882, 12.918], [0.947, 3.233, 21.927], [3.715, 8.485, 23.69], [6.194, 3.238, 21.93], [8.92, 3.245, 21.726], [3.715, 1.486, 23.691], [4.849, 1.336, 20.192], [5.082, 4.988, 22.221], [3.673, 10.239, 21.734], [2.099, 8.772, 16.763], [2.382, 1.795, 19.945], [0.948, 6.733, 21.93], [1.273, 1.481, 23.741], [8.967, 1.489, 23.679], [7.239, 2.113, 15.776], [-0.166, 4.984, 22.212], [8.958, 7.022, 17.821], [6.527, 8.488, 23.742], [1.272, 4.981, 23.742], [8.177, 0.545, 17.71], [9.897, 8.485, 20.081], [3.124, 0.28, 17.887], [8.412, 3.3, 19.722], [-0.163, 8.483, 22.21], [3.669, 6.739, 21.735], [4.864, 4.986, 20.107], [2.386, 8.315, 19.572], [5.525, 2.541, 18.138], [8.494, 5.229, 17.083], [2.819, 0.02, 14.746], [4.118, 9.033, 17.374], [-0.162, 1.483, 22.209], [6.528, 1.486, 23.74], [4.852, 5.435, 14.071], [2.516, 4.356, 19.457], [6.19, 0.398, 18.837], [4.146, 3.178, 19.578], [1.273, 8.485, 23.741], [-0.326, 4.461, 19.95], [6.196, 6.736, 21.931], [0.95, 10.234, 21.924], [5.561, 3.309, 16.313], [4.755, 9.425, 19.385], [7.653, 5.016, 19.098], [8.966, 4.989, 23.686], [4.695, 6.207, 15.8], [8.968, 8.485, 23.682], [7.673, 6.735, 23.314], [3.668, 3.242, 21.736], [8.92, 6.738, 21.725], [6.526, 4.986, 23.744], [2.418, 3.232, 23.32], [7.674, 10.235, 23.311], [5.085, 1.486, 22.219], [8.923, 10.237, 21.725], [2.42, 10.233, 23.317], [7.565, 1.494, 19.934], [2.482, 8.511, 14.78], [-0.381, 1.693, 20.074], [1.011, 3.041, 19.247], [2.419, 6.733, 23.32], [5.086, 8.487, 22.219], [2.92, 10.33, 19.792], [6.633, 5.16, 16.244], [4.494, 7.076, 17.921], [9.155, 10.402, 19.479], [7.397, 9.299, 19.416], [1.325, 1.186, 12.415], [7.962, 9.959, 14.775], [-0.387, 5.064, 16.116], [2.644, 6.415, 15.252], [7.983, 7.21, 19.706], [1.359, 9.468, 12.054], [0.266, 10.212, 18.242], [0.54, 7.948, 18.136], [1.686, 4.604, 16.269], [2.916, 5.435, 13.202], [4.688, 2.101, 15.108], [5.642, 10.274, 16.956], [1.376, 0.508, 16.532], [1.772, 6.192, 18.018], [3.126, 1.957, 13.579], [5.957, 0.283, 14.769], [9.753, 1.22, 15.688], [1.315, 2.657, 17.35], [4.005, 4.532, 16.796]]}, "run_times": ["melt and quench of 2 cells with the learned potential PET-MAD, 64 runs (164 atoms): 2,047 to 5,212 s each on 4 vCPUs (AMD EPYC, Intel Xeon).", "r²SCAN relaxation, 128 runs (164 atoms): 135 to 1,045 s each on 16 vCPUs (AMD EPYC, Intel Xeon).", "HSE06 single point, 4 runs (164 atoms): 810 to 1,024 s each on 16 vCPUs (Intel Xeon)."]}